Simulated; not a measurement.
{"formula": "Zr2Ag3Au2", "space_group": "Cmmm", "property": "plasma frequency and Fermi velocity", "method": {"name": "r²SCAN", "program": "The DFT code and BoltzTraP2 26.3.1", "known_error": "In our tests on 28 metals, its plasma frequencies missed the measured ones by 13% in the median and were mostly too high, most of all in the magnets Fe and FeSn, at 1.7 and 2.6 times the measured."}, "notes": ["BoltzTraP2 interpolated the bands from 692 irreducible k-points. The sums over the Fermi surface are at 300 K, without spin–orbit coupling. The plasma frequency is Drude's, unscreened. All electrons are taken to have one mean free path λ, which isn't calculated. Correlations that make electrons heavier are left out."], "values": {"plasma_frequency_eV": 4.18, "rms_fermi_velocity_1e5_m_per_s": 4.53, "resistivity_times_mean_free_path_1e-16_ohm_m2": 13.7, "lowest_plasma_frequency_eV": 2.85, "highest_plasma_frequency_eV": 5.75, "resistivity_times_mean_free_path_along_best_axis_1e-16_ohm_m2": 7.51, "resistivity_times_mean_free_path_along_worst_axis_1e-16_ohm_m2": 27.4}, "structure": {"cell": {"a": 4.503, "b": 19.918, "c": 2.909}, "sites": [["Zr", "4i", 0, 0.1533, 0], ["Ag", "2a", 0, 0, 0], ["Ag", "4j", 0, 0.4311, 0.5], ["Au", "4j", 0, 0.2901, 0.5]], "relaxed_in": "r²SCAN", "starting_structure": "a calculated one from the Alexandria database"}, "ground_state": {"method": "r²SCAN", "program": "dft", "energy_above_hull_meV_per_atom": 96, "magnetic_order": "none"}, "notes_on_the_results": {"notes": ["The plasma frequency is 5.75 eV along c, 3.36 along a and 2.85 along b, with a root mean square of 4.18. On their own k-mesh, these sums have 0.61 states per eV and atom at the Fermi level.", "The resistivity times λ is 7.51 × 10⁻¹⁶ Ω m² along c, 20.2 along a and 27.4 along b, with a harmonic mean of 13.7."]}, "run_times": {"this_property": ["r²SCAN single point with band energies (7 atoms, 320 k-points, bands at 111 k-points): 18 s on 4 vCPUs (AMD EPYC).", "r²SCAN single point with band energies, 4 runs (7 atoms, 320 k-points): from 8 s (bands at 280 k-points) to 19 s (bands at 320 k-points) on 16 vCPUs (AMD EPYC), summing to 54 s.", "BoltzTraP2, band interpolation and Boltzmann transport, 3 runs (7 atoms, 6 bands): from 6 s (111 irreducible k-points) to 9 s (692 irreducible k-points) on 4 vCPUs (AMD EPYC), summing to 21 s.", "Together these used 17 vCPU-minutes."]}}